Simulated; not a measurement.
{"formula": "YTiGe", "space_group": "I4/mmm", "property": "electric field gradients and quadrupole couplings", "method": {"name": "r²SCAN", "program": "dft", "known_error": "In our tests on 74 crystals, none a known magnet or with a U, 83 quadrupole couplings lay typically 10% from the measured ones, but small ones can be far off, and in four salts with nearly degenerate d orbitals Fe's Mössbauer splittings were mostly 1.6 to 3 times too large."}, "notes": ["The gradients are for atoms at rest. Vzz is the tensor's principal value of largest size. A coupling is the size of eQVzz/h, for the isotope's tabulated quadrupole moment Q (Stone, IAEA, INDC(NDS)-0833, 2021).", "The gradients are those of the magnetic state, whose order, uneven filling of the orbitals or slight distortion can give a site a gradient or an asymmetry that the structure's symmetry forbids. Where it makes a site's atoms differ, the largest is given. An NQR line leaves out the hyperfine field of that order, which would split it.", "The remaining notes are on the crystal's structure and ground state.", "r²SCAN can give a metal moments that are too large, or that the real one lacks, and can choose the wrong order."], "caution": "Some of these results are doubtful; see the notes after them.", "structure": {"cell": {"a": 4.057, "c": 15.437}, "sites": [["Y", "4e", 0, 0, 0.1745], ["Ti", "4c", 0, 0.5, 0], ["Ge", "4e", 0, 0, 0.378]], "relaxed_in": "r²SCAN", "starting_structure": "a calculated one from the Materials Project"}, "values": {"sites": {"Y": {"Vzz_1e21_V_per_m2": -1.52, "asymmetry": 0.0}, "Ti": {"Vzz_1e21_V_per_m2": -0.3, "asymmetry": 0.08, "Vzz_axis": "at right angles to c", "isotope": "49Ti", "quadrupole_coupling_size_MHz": 1.81, "highest_NQR_line_MHz": 0.387}, "Ge": {"Vzz_1e21_V_per_m2": 0.64, "asymmetry": 0.0, "isotope": "73Ge", "quadrupole_coupling_size_MHz": 3.02, "highest_NQR_line_MHz": 0.503}}}, "ground_state": {"method": "r²SCAN", "program": "dft", "energy_above_hull_meV_per_atom": 0, "magnetic_order": "ferromagnetic"}, "notes_on_the_results": {"notes": ["Among the atoms of Ti, Vzz lies along 2 different directions.", "At Y and Ge, a coarser mesh of k-points may change the gradient by up to a quarter, or by 0.04 × 10²¹ V/m² where it is small."]}, "run_times": {"this_property": ["r²SCAN single point with electric field gradients, 2 runs (6 atoms, spin-polarised): 18 s (1,728 k-points) and 32 s (3,087 k-points) on 16 vCPUs (AMD EPYC)."]}}